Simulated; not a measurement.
{"formula": "Ca2ZnBiSb", "space_group": "Cmc2_1", "property": "Raman spectrum", "method": {"name": "harmonic modes at Γ, from force constants by displacements in r²SCAN+rVV10, and Born charges and Raman tensors by perturbation theory in r²SCAN, with Placzek's formula for a powder's areas at 532 nm and 300 K, off resonance", "program": "The DFT code, with our own scripts for the modes, their symmetries and their areas", "known_error": "In our tests on 40 insulators, half of 110 measured Raman lines were met within 1.4%, and nine in ten within 7%."}, "notes": ["Strongest means of largest area. Widths aren't calculated, and a narrow line may stand taller.", "Only a few kinds of bond are examined in naming a mode's motion, so it may also stretch others.", "Polar modes are given at their transverse frequencies, with only the Raman area that is scattered within about 15 cm⁻¹ of those. Their longitudinal and oblique waves scatter at other frequencies, and are left out of the lines, the total and the shares.", "The vibrations are calculated without spin–orbit coupling, which can shift them with such heavy atoms.", "Stability away from Γ wasn't calculated.", "The remaining notes are on the crystal's structure and ground state.", "Without spin–orbit coupling, the gap in r²SCAN+rVV10 of a compound of Pb, Bi or Po can be far wider than the real one, as it is in PbTe and Bi₂Te₃.", "With spin–orbit coupling a gap in r²SCAN+rVV10 is usually too narrow, so it needn't be nearer the real one than the gap without."], "caution": "Some of these results are doubtful; see the notes after them.", "values": {"lines_allowed_by_symmetry": 27, "strongest_line_cm-1": null, "strongest_line_percent_of_area": null, "strongest_line_efficiency_1e-9_per_cm_per_sr": null, "total_efficiency_1e-9_per_cm_per_sr": null, "lines": [{"frequency_cm-1": 48, "symmetry": "B2", "area_percent_of_strongest": null, "kinetic_energy_and_motion": "Bi 89%"}, {"frequency_cm-1": 55, "symmetry": "A1", "area_percent_of_strongest": null, "kinetic_energy_and_motion": "Bi 38%, Zn 36%, Sb 18%"}, {"frequency_cm-1": 56, "symmetry": "A2", "area_percent_of_strongest": null, "kinetic_energy_and_motion": "Bi 76%, Zn 17%"}, {"frequency_cm-1": 61, "symmetry": "A1", "area_percent_of_strongest": null, "kinetic_energy_and_motion": "Bi 51%, Ca 32%"}, {"frequency_cm-1": 68, "symmetry": "A1", "area_percent_of_strongest": null, "kinetic_energy_and_motion": "Ca 63%"}, {"frequency_cm-1": 83, "symmetry": "B2", "area_percent_of_strongest": null, "kinetic_energy_and_motion": "Zn 46%, Ca 23%, Sb 23%"}, {"frequency_cm-1": 84, "symmetry": "B1", "area_percent_of_strongest": null, "kinetic_energy_and_motion": "Sb 48%, Bi 38%"}, {"frequency_cm-1": 98, "symmetry": "B2", "area_percent_of_strongest": null, "kinetic_energy_and_motion": "Ca 66%, Zn 25%"}, {"frequency_cm-1": 100, "symmetry": "A1", "area_percent_of_strongest": null, "kinetic_energy_and_motion": "Sb 42%, Bi 30%, Zn 20%"}, {"frequency_cm-1": 105, "symmetry": "A2", "area_percent_of_strongest": null, "kinetic_energy_and_motion": "Sb 72%, Ca 22%"}, {"frequency_cm-1": 107, "symmetry": "B2", "area_percent_of_strongest": null, "kinetic_energy_and_motion": "Sb 53%, Bi 35%"}, {"frequency_cm-1": 120, "symmetry": "A1", "area_percent_of_strongest": null, "kinetic_energy_and_motion": "Sb 53%, Zn 32%; stretches Zn–Sb"}, {"frequency_cm-1": 132, "symmetry": "A1", "area_percent_of_strongest": null, "kinetic_energy_and_motion": "Zn 47%, Ca 40%"}, {"frequency_cm-1": 132, "symmetry": "B1", "area_percent_of_strongest": null, "kinetic_energy_and_motion": "Ca 57%, Zn 41%; stretches Zn–Bi"}, {"frequency_cm-1": 134, "symmetry": "B2", "area_percent_of_strongest": null, "kinetic_energy_and_motion": "Sb 56%, Zn 36%"}, {"frequency_cm-1": 144, "symmetry": "A2", "area_percent_of_strongest": null, "kinetic_energy_and_motion": "Zn 54%, Ca 24%; stretches Zn–Bi"}, {"frequency_cm-1": 155, "symmetry": "B2", "area_percent_of_strongest": null, "kinetic_energy_and_motion": "Zn 50%, Sb 26%, Ca 16%; stretches Zn–Sb"}, {"frequency_cm-1": 159, "symmetry": "A2", "area_percent_of_strongest": null, "kinetic_energy_and_motion": "Ca 68%"}, {"frequency_cm-1": 161, "symmetry": "B2", "area_percent_of_strongest": null, "kinetic_energy_and_motion": "Ca 65%, Zn 21%"}, {"frequency_cm-1": 163, "symmetry": "B1", "area_percent_of_strongest": null, "kinetic_energy_and_motion": "Ca 40%, Zn 37%, Bi 16%; stretches Zn–Bi"}, {"frequency_cm-1": 170, "symmetry": "A1", "area_percent_of_strongest": null, "kinetic_energy_and_motion": "Ca 72%"}, {"frequency_cm-1": 178, "symmetry": "A1", "area_percent_of_strongest": null, "kinetic_energy_and_motion": "Ca 71%, Zn 24%"}, {"frequency_cm-1": 183, "symmetry": "A2", "area_percent_of_strongest": null, "kinetic_energy_and_motion": "Ca 80%, Zn 17%"}, {"frequency_cm-1": 188, "symmetry": "A1", "area_percent_of_strongest": null, "kinetic_energy_and_motion": "Ca 77%, Sb 16%"}, {"frequency_cm-1": 199, "symmetry": "B2", "area_percent_of_strongest": null, "kinetic_energy_and_motion": "Ca 99%"}, {"frequency_cm-1": 204, "symmetry": "B1", "area_percent_of_strongest": null, "kinetic_energy_and_motion": "Ca 75%, Sb 20%"}, {"frequency_cm-1": 245, "symmetry": "B2", "area_percent_of_strongest": null, "kinetic_energy_and_motion": "Ca 96%"}], "optical_modes_by_where_symmetry_allows_them": {"Raman": "5A2", "Raman and infrared": "9A1 + 4B1 + 9B2"}, "mean_electronic_permittivity": 12.88}, "structure": {"cell": {"a": 4.579, "b": 17.199, "c": 7.186}, "sites": [["Ca", "4a", 0, 0.0167, 0], ["Ca", "4a", 0, 0.1993, 0.2861], ["Zn", "4a", 0, 0.4101, 0.16], ["Bi", "4a", 0, 0.1705, 0.7607], ["Sb", "4a", 0, 0.4324, 0.779]], "relaxed_in": "r²SCAN+rVV10", "starting_structure": "a calculated one from the Open Quantum Materials Database"}, "ground_state": {"method": "r²SCAN+rVV10", "program": "dft", "energy_above_hull_meV_per_atom": 0, "magnetic_order": "none"}, "notes_on_the_results": {"notes": ["In r²SCAN+rVV10 the crystal has almost no gap, so any laser would be in resonance.", "In r²SCAN+rVV10 the least direct gap is only 0.44 eV, under our limit of 0.7 eV, below which a response of third order depends strongly on the gap, and may not be converged. So the lines' areas are unsettled, and nothing that rests on them counts as a value.", "Its lines under 50 cm⁻¹ aren't counted among the strongest, in the shares or in the efficiencies. They lie close to the laser's own line, and their areas go nearly as the inverse square of an unsure frequency. As calculated, and in percent of the strongest line above 50 cm⁻¹, the area is under 1 at 48 cm⁻¹.", "By the unsettled areas, the line of largest area above 50 cm⁻¹, at 61 cm⁻¹ and of symmetry A1, has an efficiency of 11800 × 10⁻⁹ per cm and steradian, and 21% of the area of all the transverse lines above 50 cm⁻¹. Together, they have 55881 × 10⁻⁹ per cm and steradian.", "The line at 132 cm⁻¹ is 83% as strong as the strongest, so a small error could make them change places.", "In the vibration at 61 cm⁻¹, with the largest move of an atom taken as 0.1 Å, the first-order changes of length include 0.00 to +0.03 Å for Zn–Sb (2.76 to 2.84 Å long, and changing most at 2.84) and −0.06 to +0.16 Å for Ca–Bi (3.16 to 3.72 Å long, and changing most at 3.45).", "For the three strongest lines above 50 cm⁻¹ by the unsettled areas, the sites with at least 15% of the kinetic energy are: Bi (51%) and Ca2 (23%) in the A1 line at 61 cm⁻¹; Zn (47%) and Ca1 (35%) in the A1 line at 132 cm⁻¹; Ca1 (72%) and Sb (16%) in the A1 line at 188 cm⁻¹. An element's sites are numbered in the structure's order.", "With a least direct gap of only 0.44 eV in r²SCAN+rVV10, the Raman strengths are rough, and in our test a gap of 1.2 eV gave ZnO the wrong strongest line. They grow fast as a gap narrows, so any error in the gap shows in them, and a laser of 2.33 eV that is near the real gap, or above it, gives other strengths, by resonance.", "Spin–orbit coupling, which this spectrum leaves out, closes the crystal's calculated gap, and if it closes the real one these values don't hold."]}, "run_times": {"this_property": ["r²SCAN+rVV10 finite-difference Γ-point phonons with their ground state (10 atoms, 160 k-points): 2.5 min on 16 vCPUs (AMD EPYC).", "r²SCAN DFPT permittivity and Born charges with their ground state (10 atoms, 160 k-points, further k-points of its own for the field's response): 1.8 min on 16 vCPUs (AMD EPYC).", "r²SCAN DFPT Raman tensors and χ⁽²⁾ with their ground state (10 atoms, 36 k-points, 288-point k-mesh for the density and further k-points of its own for the field's response): 41 min on 16 vCPUs (Intel Xeon).", "Together these used 12 vCPU-hours."]}}